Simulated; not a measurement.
{"step": "RhCp(CO)2* → RhCp(CO)* + CO*", "covered_by": "NH*, 6 in the cell, or 3.8 a nm²", "abbreviations": {"Cp": "cyclopentadienyl, C5H5"}, "face": "Rh(111)", "about": "Part of a network of reactions for the thermal atomic layer deposition of Rh on itself. The slab was cut from the crystal at rev-vdW-DF2's lattice (a = 3.811 Å), and is 6.6 Å thick, with its lowest 50% of atoms held. In rev-vdW-DF2's tests of this slab with Cl, CO and an adatom, a finer k-mesh than the energies' moved an energy of adsorption by up to 0.01 eV (0.6%), a wider cell (where the site was the same) by 0.04 eV (2.1%), and more held layers by 0.06 eV (3.0%), where the percentages are of those energies' mean size. The clean slab has no moment in rev-vdW-DF2, but r²SCAN+rVV10 has a magnetic state that is 3 meV an atom lower, which isn't used.", "method": "Plane-wave PAW DFT in our DFT code. rev-vdW-DF2 made the structures and vibrations, from starts that learned potentials proposed, and r²SCAN+rVV10, optB88-vdW and RPBE are single points on those structures. optB88-vdW is close kin to rev-vdW-DF2, so their agreement shows little. RPBE has no dispersion, so it binds large fragments too weakly, to the slab and to each other. A star marks what is adsorbed. Energies are electronic, with no zero-point energy unless they say so. PET-MAD ran with D3 dispersion. The slab is Rh100, with its lowest 50 atoms held, in a cell of 1.57 nm² by 25 Å, with a dipole correction. Its k-mesh is 2×2 shifted for structures and 3×3 for energies, which are extrapolated from a Gaussian smearing of 0.2 eV. Each energy had a search for lower electronic states. rev-vdW-DF2's also tested for a magnet, and the other methods have spin only where it found one. In a bond or a structure the slab's atoms are marked (s) and the layer's (l), and z is from the slab's highest atom under the layer alone. Atoms count as bonded within 1.22 times the sum of their covalent radii plus 0.1 Å, and hollows of different stacking aren't told apart. Wavenumbers are with the slab held still, so by the reduced mass the stretch of a bond to one of its atoms is too low, by up to about half where that atom is much the lighter. The layer is held still too, so the stretch of a heavy atom's bond to one of its light atoms can be several times too low. The layer's copies are spectators, and whatever the equation names is added to them. Every structure has that same count, which stay whole on the slab but are arranged anew, and its energy is taken against the layer alone, as its own search arranged it, which needn't be the lowest way. What is added can squeeze the spectators into the rest of a small cell, which can cost more than on a wide face at this coverage. Only a metal atom that is added, bare or in a complex, may bond to spectators, and not if one of its ligands is their like. Any other bond to one counts as another species, and so as another step. Whether such a layer would form, or last at a process's temperature, isn't tested here. Each reactant and product is at its lowest found, in a cell of its own with the whole layer. But RhCp(CO)2* was sought by landing the free molecule, so a lower form may lie behind a barrier. A path may pass through such a form, and the values still count from the given one.", "the_layer_alone_in_rev-vdW-DF2": {"copies_by_their_bonds": {"N to 3 Rh": 6}}, "search": "The learned potential PET-MAD began 18 scans and 40 guesses with the bonds half made, tried tops in 64 further arrangements of the spectators, and refined the lowest. DFT tried 3 of its lowest paths, and a lower one may exist. Moves between sites, of the spectators too, are taken to be faster than the step.", "known_errors": ["Against 15 barriers of small molecules on Ru, Rh, Ir and NiAl, derived from measurements (three are those of functionals that match molecular beams, one of them RPBE), the mean absolute error was 0.41 eV (46% of the mean size) in rev-vdW-DF2, 0.50 (55%) in r²SCAN+rVV10, 0.35 (39%) in optB88-vdW and 0.16 (18%) in RPBE. On average rev-vdW-DF2 put the 7 from the gas 0.56 eV (77%) too low, the 5 splittings on the surface 0.29 eV (31%) too low and the 3 recombinations 0.28 eV (22%) too high. In rev-vdW-DF2, 29 differences between them of over 0.2 eV (0.87 on average) were 58% off, and 86% had the right sign. So rev-vdW-DF2 missed our pass mark (0.2 eV and 25%, with differences under 50% off and 85% right in sign). RPBE met it. Trends between faces are barely tested. No measured case had a halogen, a precursor or a large ligand, or was on Mo or a silicide.", "In all 26 whole reactions that were checked against tabulated enthalpies (of metal halides, carbonyls and RuO₄), all four methods put the way from the gaseous precursor to the film too far uphill, by a mean 1.6 to 1.9 eV a molecule (47% to 57% of the mean size). Their spread doesn't show this error, and how it's shared among the steps is unknown.", "That check is of clean faces. Among spectators only two values were checked, water's binding among O on Ru and CO's barrier to burning among O on Rh (with 0.44 of a layer, against the measured 0.5), and the mean absolute error was 0.18 eV (20% of the mean size) in rev-vdW-DF2, 0.33 (37%) in r²SCAN+rVV10, 0.18 (21%) in optB88-vdW and 0.27 (30%) in RPBE. These are too few for a pass.", "A lower arrangement may exist. A fragment that is no step's reactant has seldom had such a start.", "Of 161 random states and tops on covered faces, a search twice as long from another seed found one lower by over 0.1 eV for 29 (18%), by 1.12 eV at most, and only a higher one for 25. It found one for 1 of the 2 that had none.", "In 14 random cases with no spin in the narrower cells, VASP's r²SCAN+rVV10 gave the saddles' heights over their two ends within 0.008 eV of this program's on average (1.0% of their mean size), and 0.04 eV at worst."], "outcome": "The top is a saddle that was converged on DFT's forces, with a negative curvature along its mode. DFT relaxations from its two sides gave the structures before and after it. Those could stop at 0.05 eV/Å, so either may be a shelf and no true minimum.", "top_above_the_reactants_eV": {"covered": {"rev-vdW-DF2": 0.28, "r²SCAN+rVV10": 0.27, "optB88-vdW": 0.29, "RPBE": 0.24, "range": "0.05 eV, 19% of their mean size (0.02 eV without RPBE)"}, "clean": {"rev-vdW-DF2": 0.05, "r²SCAN+rVV10": 0.04, "optB88-vdW": 0.05, "RPBE": 0.03}}, "top_above_the_free_molecule_eV": {"covered": {"rev-vdW-DF2": -2.6, "r²SCAN+rVV10": -3.07, "optB88-vdW": -2.62, "RPBE": -0.71, "range": "2.36 eV, 105% of their mean size (0.47 eV without RPBE)", "signs": "agree"}, "clean": {"rev-vdW-DF2": -3.12, "r²SCAN+rVV10": -3.6, "optB88-vdW": -3.13, "RPBE": -1.39}}, "rise_of_the_top_from_the_clean_face_eV": {"rev-vdW-DF2": 0.53, "r²SCAN+rVV10": 0.53, "optB88-vdW": 0.5, "RPBE": 0.68, "range": "0.18 eV, 32% of their mean size (0.03 eV without RPBE)", "signs": "agree"}, "entrance": "PET-MAD pressed the molecule through the layer onto the slab and lifted it off in several ways, and DFT relaxed only the highest point of the lowest one or two, with the height of its centre held and springs that keep its bonds from stretching far, which can raise it. A point whose layer then moved by over 0.8 Å is passed over, so the easiest way in may be lower. It lay 3.5 Å from the slab, and at -0.33 eV against the free molecule in rev-vdW-DF2. So no clear barrier over the gas was seen, but the potential may hide one further in.", "rates": {"about": "By transition-state theory, at kT/h over the highest in free energy of the top and the two sides, with no tunnelling, diffusion or count of equivalent paths. Where two fragments meet, a constant is per site, and is to be multiplied by both coverages. The adsorbate's atoms vibrate harmonically on a rigid slab, with imaginary modes and those under 50 cm⁻¹ raised to that, which understates the entropy of what is loosely bound. They leave out the layer's own vibrations and the entropy of its arrangements. The products apart have no energy here, so no rise to them is counted.", "°C": [200, 300, 400], "forward": {"rev-vdW-DF2_zero_point_change_to_the_top_eV": -0.01, "rev-vdW-DF2_prefactor_over_the_top_at_300_°C_per_s": "4.8e+12", "log10_rate_constant_per_s": {"rev-vdW-DF2": [9.8, 10.3, 10.7], "r²SCAN+rVV10": [9.8, 10.3, 10.7], "optB88-vdW": [9.7, 10.2, 10.6], "RPBE": [10.2, 10.6, 11.0], "range": [0.5, 0.4, 0.4], "range_without_RPBE": [0.1, 0.1, 0.1]}}, "from_the_gas": {"about": "Of an ideal gas that is trapped at every collision, and then either leaves or takes this step, on 15 sites a nm². It assumes a free way to where the path begins, which may be a ready hole in the layer, so the real chance may be orders of magnitude lower.", "collisions_per_site_and_s_at_10_Pa": [5400.0, 4900.0, 4500.0], "log10_chance_per_collision_if_the_way_in_is_free": {"rev-vdW-DF2": [0.0, 0.0, 0.0], "r²SCAN+rVV10": [0.0, 0.0, 0.0], "optB88-vdW": [0.0, 0.0, 0.0], "RPBE": [0.0, -0.2, -0.7], "range": [0.0, 0.2, 0.7], "range_without_RPBE": [0.0, 0.0, 0.0]}}}, "in_rev-vdW-DF2": {"apart": {"RhCp(CO)2*": "Rh to 3 Rh; C to 1 Rh (×2)"}, "along_the_path": {"before": {"eV_against_the_top_on_the_structures_mesh": -0.17, "parting_Rh1–C14_Å": 2.06, "bonded": "Rh to 3 Rh; C to 1 Rh (×2)"}, "top": {"eV_against_the_top_on_the_structures_mesh": 0.0, "parting_Rh1–C14_Å": 2.7, "bonded": "Rh to 3 Rh; C to 1 Rh (×2)"}, "after": {"eV_against_the_top_on_the_structures_mesh": -0.35, "parting_Rh1–C14_Å": 3.47, "bonded": "Rh to 3 Rh; C to 1 Rh (×2)"}}, "at_the_top": {"bonds_to_the_slab_Å": {"Rh1–Rh(s)": [2.56, 2.66, 2.99], "C12–Rh(s)": [1.96], "C14–Rh(s)": [1.83]}, "own_bonds_Å": {"Rh1–C2": 2.25, "Rh1–C4": 2.26, "C2–C4": 1.43, "Rh1–C6": 2.27, "C4–C6": 1.43, "Rh1–C8": 2.23, "C6–C8": 1.43, "Rh1–C10": 2.22, "C2–C10": 1.42, "C8–C10": 1.44, "Rh1–C12": 2.02, "C12–O13": 1.19, "C14–O15": 1.17}, "bader_charge_e": -0.19, "bader_charges_e": {"Rh1": 0.38, "C2": -0.07, "C4": -0.07, "C6": -0.09, "C8": -0.09, "C10": -0.07, "C12": 0.81, "O13": -1.12, "C14": 0.9, "O15": -1.14}, "work_function_eV": {"the_layer_alone": 4.21, "with_it": 4.03}, "wavenumbers_cm-1": "70i 46 55 66 71 77 110 120 144 227 280 292 310 321 396 418 432 461 490 539 552 775 790 797 802 817 878 887 985 994 1035 1039 1100 1243 1317 1328 1395 1407 1760 1882 3115 3125 3144 3149 3161", "to_the_nearest_spectators_Å": ["C14–N(l) 3.04", "H7–N(l) 3.05", "C14–N(l) 3.11"], "structure_Å": "Rh1 0.00 0.00 2.13; C2 -0.09 0.18 4.38; H3 -0.99 -0.09 4.94; C4 0.21 1.47 3.84; H5 -0.42 2.36 3.92; C6 1.46 1.40 3.16; H7 1.96 2.22 2.64; C8 1.93 0.05 3.25; H9 2.85 -0.34 2.81; C10 0.96 -0.70 4.01; H11 1.02 -1.76 4.23; C12 -1.01 -1.75 1.96; O13 -1.44 -2.52 2.75; C14 -2.46 1.11 2.01; O15 -2.90 1.29 3.08; Rh(s) -0.80 -1.44 0.04; Rh(s) -2.09 0.96 0.22; Rh(s) 0.59 1.01 -0.14; N(l) -4.83 -0.59 1.16; N(l) 4.58 1.76 1.17; N(l) -2.13 4.09 1.16"}}, "doubts": ["Some of these results are doubtful; see the notes after them."], "notes_on_the_results": {"doubts": ["On PET-MAD 7 of 64 starts of RhCp(CO)2* on the clean face broke up, so it may split as it lands. Its state is only the lowest that stayed whole."]}, "run_times": ["a search for a fragment's layers with the learned potential PET-MAD (162 atoms): 2,649 s on 16 vCPUs (AMD EPYC).", "anneals by molecular dynamics, and relaxations with a learned potential, and not DFT (112 atoms): 134 s on one shared H100.", "relaxations with a learned potential, and not DFT (112 atoms): 1 s on one shared H100.", "rev-vdW-DF2 relaxation of a slab in our DFT code, 4 runs (112 atoms): 78 to 91 s each on 16 vCPUs (AMD EPYC).", "rev-vdW-DF2 single point on a slab in our DFT code, with a search for lower electronic states, 4 runs (112 to 127 atoms): 61 to 1,280 s each on 16 vCPUs (AMD EPYC).", "a search for a fragment's poses with the learned potential PET-MAD (115 atoms): 945 s on 16 vCPUs (AMD EPYC).", "a search for a step's saddles with the learned potential PET-MAD, 2 runs (115 to 127 atoms): 1,396 to 1,409 s each on 16 vCPUs (AMD EPYC).", "a search for a fragment's poses among spectators with the learned potential PET-MAD (127 atoms): 1,525 s on 16 vCPUs (AMD EPYC).", "rev-vdW-DF2 search for a saddle and its ends in our DFT code, with the learned potential PET-MAD choosing the steps (127 atoms): 2,204 s on 16 vCPUs (AMD EPYC).", "r²SCAN+rVV10 single point on a slab in our DFT code, with a search for lower electronic states, 2 runs (112 to 127 atoms): 282 to 315 s each on 16 vCPUs (AMD EPYC).", "optB88-vdW single point on a slab in our DFT code, with a search for lower electronic states, 2 runs (112 to 127 atoms): 129 to 162 s each on 16 vCPUs (AMD EPYC).", "RPBE single point on a slab in our DFT code, with a search for lower electronic states, 2 runs (112 to 127 atoms): 79 to 103 s each on 16 vCPUs (AMD EPYC).", "rev-vdW-DF2 force constants of an adsorbate by finite differences in our DFT code, 3 runs (127 atoms): 1,236 to 1,511 s each on 16 vCPUs (AMD EPYC)."]}